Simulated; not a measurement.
{"formula": "FrK2CrO4", "space_group": "I-42m", "property": "refractive index and optical absorption", "method": {"name": "r²SCAN+U by independent particles, moved to HSE06's gap, without excitons, local fields, phonons or spin–orbit coupling", "program": "dft", "known_error": "We have no test on magnets, and in our tests on 54 other crystals with direct gaps over 1.2 eV, it missed the refractive index measured below the gap by 3% on average."}, "notes": ["HSE06 can hold up moments and open a false gap in a compound that is really a metal, as many with one d electron or a mixed valence are.", "The onsets share the error of HSE06's gap. In our tests on 44 magnetic insulators of 3d metals, HSE06 missed the measured gap, mostly an edge of absorption, by 0.7 eV on average, and was usually too wide.", "Coordinates of k are in the reciprocal axes of the conventional cell.", "The remaining notes are on the crystal's structure and ground state.", "Nearly all the compounds of Fr from which the hull is built are copies of like elements' compounds, so a missing competing phase is likelier than usual.", "r²SCAN+U can choose the wrong magnetic order, or give one to a crystal that really has none."], "caution": "Some of these results are doubtful; see the notes after them.", "values": {"refractive_index_at_long_wavelengths": 1.74, "electronic_permittivity": 3.04, "refractive_index_at_589_nm": 1.78, "refractive_index_at_589_nm_by_polarisation": {"across c": 1.79, "along c": 1.77}, "birefringence_at_long_wavelengths": 0.012, "birefringence_at_589_nm": 0.013, "abbe_number": null, "onset_of_direct_absorption_at_1_per_μm_eV": 2.53, "onset_above_band_gap_eV": 0.33, "onset_of_direct_absorption_at_10_per_μm_eV": 4.93, "direct_absorption_at_589_nm_per_μm": 0, "efficiency_of_an_ideal_solar_cell_0.5_μm_thick_by_direct_absorption_percent": 2.5}, "structure": {"cell": {"a": 6.404, "c": 7.877}, "sites": [["Fr", "2a", 0, 0, 0], ["K", "4d", 0, 0.5, 0.25], ["Cr", "2b", 0, 0, 0.5], ["O", "8i", 0.158, 0.158, 0.3818]], "relaxed_in": "r²SCAN+U (U = 1 eV on Cr)", "starting_structure": "a guess, made by putting other elements into another crystal's structure, with its cell estimated from like compounds, by learned potentials and a fit to DFT's volumes"}, "ground_state": {"method": "r²SCAN+U", "program": "dft", "energy_above_hull_meV_per_atom": 19, "magnetic_order": "ferromagnetic", "kind_of_order_is_decided_in_this_method": false}, "notes_on_the_results": {"notes": ["Every transition is moved up by 1.80 eV, which makes the least direct gap 2.50 eV, as in HSE06. The band gap in HSE06 is 2.20 eV, and without phonons nothing is absorbed between the two.", "The transition across r²SCAN+U's least direct gap, at the zone-boundary point k = (0.5, 0, 0.5), is forbidden or nearly so: its Kane energy 2|p|²/m is under 0.01 eV. No transition at that point up to 3.0 eV higher has a mean Kane energy of 1 eV.", "Some polarisation reaches 1 per μm at 2.53 eV, but from 2.67 to 3.95 eV none does, and only at 4.01 eV do they all. By axis, it is first reached at 2.53 eV across c and 3.96 eV along c. In between, the strongest absorption falls back to 0.00 per μm, at 2.88 eV.", "Up to 10 eV, the mean ε₂, smoothed by 0.1 eV, has 6 peaks, of which the lowest in energy and the most prominent are 0.57 at 4.2 eV, 2.0 at 5.1 eV, 2.8 at 7.0 eV and 4.2 at 8.6 eV.", "The mean index rises by 0.0753 from 656 to 486 nm, for an Abbe number of 10.4, which doesn't count, since the crystal absorbs at or near those wavelengths.", "Sunlight (AM1.5G) offers 10.6 mA/cm² above the band gap of 2.20 eV, of which a film 500 nm thick on a mirror, with no reflection at its front, absorbs 1.5 by direct transitions. With only the radiative loss of a perfect absorber with that gap, a film's efficiency would be 2.5%. That is as uncertain as the absorption near the edge.", "The shift exceeds the gap that it corrects, so the strength of the absorption near the edge is uncertain. Where that absorption is strong, the index is uncertain too, even at long wavelengths. In a magnet one shift for all transitions is crude, and those within an ion's own shell, which colour many such crystals, are missing.", "A weaker band lies below the main absorption, and the onset at 1 per μm may be either's.", "The remaining notes are on the crystal's structure and ground state.", "The magnetic order is undecided, since the lowest states are too close to rank with confidence.", "The gap depends on the order: in r²SCAN+U and on the same k-points, another state, with opposed spins and no net moment, has a gap that is 0.19 eV wider.", "In our tests on oxides of tetravalent or pentavalent Cr, so narrow a gap in r²SCAN with a U was typically a quarter of HSE06's. So it may be several times too narrow, though the only one that we could set against measurement was too wide."]}, "run_times": {"this_property": ["HSE06 single point with band energies (8 atoms, 75 k-points, bands at 4 k-points, spin-polarised): 36 s on 16 vCPUs (Intel Xeon).", "r²SCAN+U single point with independent-particle optics, 2 runs (8 atoms, 6×6×6 k-mesh, spin-polarised): 46 s (1 k-point for the optics, 17 empty bands) and 4.2 min (37 empty bands, k·p interpolation between the k-points) on 4 vCPUs (Intel Xeon).", "Together these used 29 vCPU-minutes."]}}